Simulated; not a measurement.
{"formula": "Ca2BiSbO6", "space_group": "R-3", "property": "elastic stiffness", "method": {"name": "r²SCAN, from the stresses under strains of about 1% with the atoms relaxed, at 0 K", "program": "dft", "known_error": "In our tests of r²SCAN on semiconductors and insulators without moments, the bulk modulus was typically 6% from the measured one (167 crystals), and the shear modulus 4%, mostly too high (57)."}, "notes": ["The constants are the independent ones, in Voigt's notation, with x along a and y in the plane of a and b.", "The first three moduli are a polycrystal's, as Hill's means of Reuss's and Voigt's bounds, and they give the sound speeds and the Debye temperature. The hydrostatic bulk modulus is a single crystal's, in the limit of zero pressure. The minimum conductivity is Cahill's estimate of what vibrations alone would carry in the same solid fully disordered, at high temperature, and isn't the crystal's.", "An elastically stable crystal can still have unstable vibrations.", "The values leave out spin–orbit coupling.", "The remaining notes are on the crystal's structure and ground state.", "With spin–orbit coupling a gap in r²SCAN is usually too narrow, so it needn't be nearer the real one than the gap without."], "structure": {"cell": {"a": 5.875, "c": 14.126}, "sites": [["Ca", "6c", 0, 0, 0.2755], ["Bi", "3a", 0, 0, 0], ["Sb", "3b", 0, 0, 0.5], ["O", "18f", 0.0304, 0.287, 0.5842]], "relaxed_in": "r²SCAN", "starting_structure": "a calculated one from the Alexandria database"}, "values": {"bulk_modulus_GPa": 131, "shear_modulus_GPa": 62.3, "young_modulus_GPa": 161, "poisson_ratio": 0.29, "elastically_stable": true, "elastic_constants_GPa": {"C11": 246, "C12": 112, "C13": 76.6, "C33": 180, "C44": 60.1, "C14": -10.3, "C15": -12.8}, "density_g_per_cm3": 5.98, "hydrostatic_bulk_modulus_GPa": 128, "bulk_modulus_bounds_GPa": [128, 134], "shear_modulus_bounds_GPa": [60.2, 64.5], "universal_anisotropy_index": 0.4, "bulk_over_shear_modulus": 2.1, "young_moduli_along_x_y_z_GPa": [175, 175, 147], "linear_compressibilities_along_x_y_z_per_TPa": [1.96, 1.96, 3.89], "longitudinal_sound_speed_km_per_s": 5.98, "transverse_sound_speed_km_per_s": 3.23, "mean_sound_speed_km_per_s": 3.6, "debye_temperature_K": 444, "minimum_lattice_thermal_conductivity_W_per_m_K": 1.2}, "ground_state": {"method": "r²SCAN", "program": "dft", "energy_above_hull_meV_per_atom": 56, "magnetic_order": "none"}, "notes_on_the_results": {"notes": ["The remaining notes are on the crystal's structure and ground state.", "Without spin–orbit coupling, a wide gap in r²SCAN of an oxide of Bi is typically within about 10% of the measured edge of absorption."]}, "run_times": {"this_property": ["r²SCAN relaxation in a fixed cell for the elastic constants, 4 runs (10 atoms, 5×5×5 k-mesh, 4 steps): 13 to 23 s each on 16 vCPUs (Intel Xeon), summing to 66 s.", "r²SCAN relaxation in a fixed cell for the elastic constants (10 atoms, 5×5×5 k-mesh, 1 step): 13 s on 4 vCPUs (Intel Xeon).", "Together these used 18 vCPU-minutes."]}}